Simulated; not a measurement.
{"formula": "MgMoN2", "space_group": "P6_3/mmc", "property": "point defect", "of": {"defect": "Co on Mg's site"}, "method": {"name": "r²SCAN supercell at one k-point, searched from several starting structures in PBEsol, corrected for its size, and set against HSE06's band edges", "program": "VASP 6.6.1, with our DFT code for the band edges and the permittivity, and pydefect 0.10.1 for the correction", "known_error": "Twenty-nine levels of Ti to Cu, nearly all in tetrahedral semiconductors, were 0.2 eV from measured ones on average, but both in gaps of over 3.5 eV were 0.8 too high; formation energies were 0.5 eV off for Schottky and Frenkel pairs, nearly all in halides, and a like calculation of neutral oxygen vacancies was 0.8 eV off."}, "notes": ["Charges from +3 to −1 were calculated, in a supercell of 96 atoms whose images lie 10.1 Å apart. There, at one mean-value k-point, away from Γ, VASP relaxed 23 defect structures with PBEsol, and then, with r²SCAN, the best at each charge that the defect held. A relaxation stops, often at its first step in the second functional, once it is predicted to gain under 4 meV more in the first or 8 meV in the second, and that gain is counted. One that runs out of steps may have up to 50 meV left. The size correction (after Kumagai and Oba) uses a static permittivity of 11.0 to 17.3 by axis.", "Where Co has a partly filled d or f shell, its levels are less sure, since r²SCAN misplaces such a shell.", "N₂ is taken as no richer than at 1000 K and 1 bar, and all else is at 0 K.", "Only the nearest neighbours are listed, so longer bonds may be left out."], "caution": "Some of these results are doubtful; see the notes after them.", "values": {"host_band_gap_eV": 1.24, "stable_charges": [0, -1], "transition_levels": [{"charges": "0/-1", "above_valence_band_eV": 0.65, "below_conduction_band_eV": 0.59}], "formation_energy_with_fermi_level_at_valence_band_top_eV": {"0": 1.13, "-1": 1.78}, "formation_energy_with_fermi_level_in_mid_gap_eV": 1.13, "growth_for_these_energies": {"favours_the_defect": "most", "chemical_potentials_from_elements_at_0_K_eV": {"Co": 0.0, "Mg": -2.13}, "in_equilibrium_with": ["elemental Co", "N₂ gas at 1000 K and 1 bar", "solid Mo₅N₆ (structure by analogy)"]}, "unpaired_electrons": {"0": 3, "-1": 2}, "capture_of_a_carrier": {"charge_before": -1, "captures": "hole", "zero_phonon_line_eV": 0.65, "relaxation_energy_eV": 0.1, "mean_phonon_energy_meV": null, "huang_rhys_factor": null, "classical_barrier_to_nonradiative_capture_eV": null, "emission_peak_if_radiative_eV": 0.55, "emission_width_at_300_K_eV": 0.17}}, "structure": {"cell": {"a": 2.909, "c": 10.527}, "sites": [["Mg", "2a", 0, 0, 0], ["Mo", "2c", "1/3", "2/3", 0.25], ["N", "4f", "1/3", "2/3", 0.6275]], "relaxed_in": "r²SCAN", "starting_structure": "a measured one from the Crystallography Open Database"}, "ground_state": {"method": "r²SCAN", "program": "our DFT code", "energy_above_hull_meV_per_atom": 0, "magnetic_order": "none"}, "notes_on_the_results": {"notes": ["Aligned by the mean electrostatic potential, HSE06's valence-band top lies 0.35 eV below r²SCAN's, and its conduction-band bottom 0.05 eV above r²SCAN's, whose gap is 0.84 eV with the supercell's settings. Unless it is said below, a deep level stays put while those edges move, so its depth changes by that edge's shift.", "At a charge of 0, with three unpaired electrons and 82% of the atoms' spin on one Co, it has 6 N at 2.15 Å, where Mg had 6 N at 2.15 Å. At a charge of −1, with two unpaired electrons and 80% of the atoms' spin on one Co, it has 6 N at 2.16 to 2.18 Å, where Mg had 6 N at 2.15 Å.", "At a charge of −1 the defect can capture a hole from the valence-band top, which frees 0.65 eV. The atoms then move, by 0.5 amu^½ Å in mass-weighted distance, and give 0.10 eV to phonons, so the emission peaks at 0.55 eV. Of that relaxation, 0.03 eV is the correction for the cell's size, mostly for the ions' polarisation beyond it. The motion and its forces are only those within the cell. They relax too little within the cell for the phonons' energy to be told from noise, but by a classical estimate the band is 0.17 eV wide at half its height at 300 K. As it came, that energy is 66 meV, for a Huang–Rhys factor of 1.5, which is only for information. The two states' parabolas cross 0.79 eV up, which is the classical barrier to capture without light. Any error in HSE06's gap passes into these energies. This isn't the light of a transition within Co's own d or f shells, which wasn't calculated. With so little relaxation the barrier can't be told from noise either. In our tests in GaN, this method's emission peaks were 0.15 to 0.9 eV too low.", "The remaining notes are on the crystal's structure and ground state.", "At its size, the gap in r²SCAN is typically 20 to 40% too narrow, by our tests, and can be under half the real one."]}, "run_times": {"this_property": ["Our DFT code, r²SCAN single point (8 atoms, 192 k-points): 4 s on 4 vCPUs (AMD EPYC).", "Our DFT code, HSE06 single point with band energies (8 atoms, 243 k-points, bands at 1 k-point): 13 s on 16 vCPUs (AMD EPYC).", "Our DFT code, HSE06 single point (8 atoms, 243 k-points): 11 s on 16 vCPUs (AMD EPYC).", "Our DFT code, r²SCAN single point with band energies (8 atoms, 300 k-points, bands at 4 k-points): 5 s on 4 vCPUs (AMD EPYC).", "Our DFT code, r²SCAN DFPT Γ-point phonons, permittivity and Born charges with their ground state (8 atoms, 243 k-points, 243-point k-mesh for the density and further k-points of its own for the field's response): 12 s on 16 vCPUs (AMD EPYC).", "pydefect, finite-size charge corrections, 23 runs: 2 to 4 s each on 4 vCPUs, summing to 55 s.", "Its runs, timed or not, include those on the perfect crystal, and any on an element, but not those behind its hull of competing phases."]}}